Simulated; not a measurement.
{"formula": "NdSm3S6", "space_group": "P2_1/m", "property": "band gap", "method": {"name": "HSE06, without phonons or spin–orbit coupling", "program": "our DFT code", "known_error": "In our tests on six semiconductors with 4f electrons in the core, HSE06's gap was narrower than the measured one, mostly an edge of absorption, by 0.35 eV on average and by up to 0.6."}, "notes": ["Real 4f levels can lie within the gap, and absorb light below it.", "The remaining notes are on the crystal's structure and ground state.", "Nd and Sm are calculated as trivalent, with their 4f electrons held in the core, so those moments and levels are left out. Their PAW files are pslibrary's, regenerated with an added f projector that was set by agreement with VASP.", "Sm's empty 4f level may really lie below the conduction band, and narrow the gap."], "values": {"band_gap_eV": 1.79, "gap_type": "direct", "valence_top_at": "Γ", "conduction_bottom_at": "Γ", "least_direct_gap_eV": 1.79}, "structure": {"cell": {"a": 11.192, "b": 4.039, "c": 11.508, "beta": 108.48}, "sites": [["Nd", "2e", 0.0469, 0.25, 0.1918], ["Sm", "2e", 0.1617, 0.25, 0.5847], ["Sm", "2e", 0.4356, 0.25, 0.3311], ["Sm", "2e", 0.6816, 0.25, 0.0039], ["S", "2e", 0.1139, 0.25, 0.9623], ["S", "2e", 0.3979, 0.25, 0.5616], ["S", "2e", 0.4791, 0.25, 0.1123], ["S", "2e", 0.7425, 0.25, 0.7757], ["S", "2e", 0.8082, 0.25, 0.2513], ["S", "2e", 0.9171, 0.25, 0.5981]], "relaxed_in": "r²SCAN+rVV10", "starting_structure": "a calculated one from the Alexandria database"}, "ground_state": {"method": "r²SCAN+rVV10", "program": "our DFT code", "energy_above_hull_meV_per_atom": 30, "band_gap_eV": 1.28, "magnetic_order_without_4f_moments": "none"}, "run_times": {"this_property": ["Our DFT code, HSE06 single point with band energies (20 atoms, 36 k-points, bands at 3 k-points): 24 min on 32 vCPUs (Intel Xeon)."]}}